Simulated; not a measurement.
{"formula": "Pt3Ag2", "space_group": "Cm", "property": "electric field gradients and quadrupole couplings", "method": {"name": "r²SCAN", "program": "dft", "known_error": "These runs use's own PAW data, which differ from the ground state's."}, "notes": ["The gradients are for atoms at rest. Vzz is the tensor's principal value of largest size. A site's number counts its element's sites in the structure's order.", "Spin–orbit coupling is left out, which can move the gradients at and beside Pt. In our tests it moved some heavy elements' by next to nothing, and Bi's in Bi₂Se₃ by over half."], "caution": "Some of these results are doubtful; see the notes after them.", "structure": {"cell": {"a": 23.441, "b": 2.776, "c": 4.896, "beta": 93.83}, "sites": [["Pt", "2a", 0, 0, 0], ["Pt", "2a", 0.0997, 0, 0.7042], ["Pt", "2a", 0.2011, 0, 0.4084], ["Pt", "2a", 0.5026, 0, 0.5026], ["Pt", "2a", 0.6975, 0, 0.9002], ["Pt", "2a", 0.7984, 0, 0.6016], ["Ag", "2a", 0.2995, 0, 0.102], ["Ag", "2a", 0.3988, 0, 0.8014], ["Ag", "2a", 0.6009, 0, 0.2049], ["Ag", "2a", 0.9012, 0, 0.3066]], "relaxed_in": "r²SCAN", "starting_structure": "a calculated one from the Alexandria database"}, "values": {"sites": {"Pt1": {"Vzz_1e21_V_per_m2": -5.06, "asymmetry": 0.16, "Vzz_axis": "along a"}, "Pt2": {"Vzz_1e21_V_per_m2": -7.8, "asymmetry": 0.01, "Vzz_axis": "along c"}, "Pt3": {"Vzz_1e21_V_per_m2": -4.87, "asymmetry": 0.59, "Vzz_axis": "at 90° to its shortest bond (to Pt)"}, "Pt4": {"Vzz_1e21_V_per_m2": -4.94, "asymmetry": 0.29, "Vzz_axis": "along a"}, "Pt5": {"Vzz_1e21_V_per_m2": -5.45, "asymmetry": 0.76, "Vzz_axis": "at 90° to its shortest bond (to Pt)"}, "Pt6": {"Vzz_1e21_V_per_m2": 1.16, "asymmetry": 0.71, "Vzz_axis": "at 90° to its shortest bond (to Pt)"}, "Ag1": {"Vzz_1e21_V_per_m2": -4.28, "asymmetry": 0.17}, "Ag2": {"Vzz_1e21_V_per_m2": -4.94, "asymmetry": 0.48}, "Ag3": {"Vzz_1e21_V_per_m2": 3.18, "asymmetry": 0.49}, "Ag4": {"Vzz_1e21_V_per_m2": -4.67, "asymmetry": 0.08}}}, "ground_state": {"method": "r²SCAN", "program": "dft", "energy_above_hull_meV_per_atom": 46, "magnetic_order": "none"}, "notes_on_the_results": {"notes": ["At Pt6, a coarser mesh of k-points changes the gradient by 10%.", "By Löwdin's projections in the DFT code, Pt1's d orbitals hold 9.07 electrons, and dxy + dx²−y² − (dxz + dyz)/2 − dz² is −0.24, with z along the axis of Vzz; Pt2's d orbitals hold 9.07 electrons, and dxy + dx²−y² − (dxz + dyz)/2 − dz² is −0.23, with z along the axis of Vzz; Pt5's d orbitals hold 9.02 electrons, and dxy + dx²−y² − (dxz + dyz)/2 − dz² is −0.16, with z along the axis of Vzz. These counts move charge from anions to cations, so they compare only between sites with like neighbours, and to about 0.03 electron. A positive imbalance makes Vzz more positive, but uneven p orbitals, which aren't counted, often outweigh it.", "The gradient at Pt1, Pt2, Pt3, Pt4, Pt5 and Pt6 is what is left of large parts that cancel.", "At Ag1, Ag2, Ag3 and Ag4, a coarser mesh of k-points may change the gradient by up to a quarter, or by 0.04 × 10²¹ V/m² where it is small.", "We haven't compared a gradient at Pt1, Pt2, Pt3, Pt4, Pt5 and Pt6 with measurement, so the known error doesn't cover it.", "The remaining notes are on the crystal's structure and ground state.", "Another structure of this formula, one from Alexandria in space group R-3m, lies 24 meV per atom below the crystal."]}, "run_times": {"this_property": ["r²SCAN single point with electric field gradients (10 atoms, 2,520 k-points): 2.6 min on 16 vCPUs (Intel Xeon).", "r²SCAN single point with electric field gradients on a coarser k-mesh as a check (10 atoms, 1,625 k-points): 1.9 min on 16 vCPUs (Intel Xeon).", "r²SCAN single point (10 atoms, 600 k-points): 73 s on 16 vCPUs (Intel Xeon).", "Together these used 91 vCPU-minutes."]}}